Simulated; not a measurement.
{"formula": "Al4Sb3As", "space_group": "P-43m", "property": "a dopant's or impurity's charge states, levels and formation energy", "of": {"defect": "Sr on Al's site"}, "series": ["Guests on Al's site in Al4Sb3As (P-43m)", "Sr on Al's site in different crystals"], "results": {"r²SCAN+rVV10": {"method": {"name": "r²SCAN+rVV10 supercell at one k-point, searched from several starting structures in PBEsol, corrected for its size, and set against HSE06's band edges, with the energies of the states that are stable or nearly so from a larger supercell of 96 atoms at four k-points", "program": "VASP 6.6.1 for the supercells and the alignment of the band edges, and our DFT code for the host's permittivities, gap in HSE06 and competing phases, with our own scripts for the search, the relaxations and the size correction", "known_error": "As it's run here, 23 levels of single acceptors were 0.20 eV from measured ones on average, or 48% of their mean depth, and mostly too deep. It gave no value for 1 more, which may be the harder ones. The tests of the method as it's run here weren't blind: the calculation, and our rules for which values count, were refined after results on those cases had been seen, though nothing was fitted to them. With earlier builds and no larger supercell, a blind test missed our pass mark on 15 acceptors, whose depths were 0.20 eV from measured ones on average (75% of the mean depth), and mostly too large. Formation energies were checked only for 8 interstitial 3d metals in Si, and were 0.43 eV (16%) from measured ones on average, and mostly too low.", "formation_energies": "They are VASP's, all lowered by 0.01 eV, which is our DFT code's difference from it on single points at a charge of −1, each with its own elements. That is because VASP's PAW files here are lighter."}, "values": {"host_band_gap_in_HSE06_eV": 1.42, "stable_charges": [0, -1], "transition_levels": [{"charges": "0/-1", "above_valence_band_eV": 0.55, "below_conduction_band_eV": 0.87}], "formation_energy_with_fermi_level_at_valence_band_top_eV": {"+2": 2.93, "+1": 2.6, "0": 2.56, "-1": 3.12}, "formation_energy_with_fermi_level_in_mid_gap_eV": 2.4, "growth_for_these_energies": {"favours_the_defect": "most", "chemical_potentials_from_elements_at_0_K_eV": {"Sr": -2.3, "Al": -0.42}, "in_equilibrium_with": ["the phases into which the crystal would decompose, in its place", "solid AlSb from the Materials Project", "solid Sr₂Sb₃ from the Materials Project", "solid Sr₅Al₂Sb₆ from the Materials Project"]}, "unpaired_electrons": {"0": 1, "-1": 0}, "capture_of_a_carrier": {"check_of_the_relaxation_energy": {"method": "r²SCAN+rVV10 in VASP, on its own structures, corrected for each cell's size", "in_the_first_supercell_at_one_k_point_eV": 0.19, "in_96_atoms_with_four_k_points_eV": 0.24}, "charge_before": 0, "captures": "electron", "zero_phonon_line_eV": 0.87, "relaxation_energy_eV": 0.19, "mean_phonon_energy_meV": 20, "huang_rhys_factor": null, "classical_barrier_to_nonradiative_capture_eV": 0.58, "emission_peak_if_radiative_eV": 0.67, "emission_width_at_300_K_eV": 0.24}}, "bader_charges": {"method": "Bader's partition of r²SCAN+rVV10's density in our DFT code, on VASP's structures and spins, in units of e. They are usually much smaller than formal charges.", "by_the_cell's_charge": {"0": {"guest": 1.39, "atom_that_it_replaces": 1.91, "nearest_neighbours": [{"element": "Sb", "count": 3, "mean_charge": -1.72, "in_the_perfect_crystal": -1.87}, {"element": "As", "count": 1, "mean_charge": -2.01, "in_the_perfect_crystal": -2.03}]}, "−1": {"guest": 1.4, "atom_that_it_replaces": 1.91, "nearest_neighbours": [{"element": "Sb", "count": 3, "mean_charge": -1.86, "in_the_perfect_crystal": -1.87}, {"element": "As", "count": 1, "mean_charge": -2.02, "in_the_perfect_crystal": -2.03}]}}}, "second_code": {"method": "Our DFT code repeated the stable states in r²SCAN+rVV10 as single points on VASP's structures and spins, with its own PAW files and its own energies of the elements. It then searched each for a lower electronic state, with the spin free and the atoms held. The structures, the band edges, any change in a larger supercell and any hydrogen-like estimate are taken from the first calculation, so those aren't checked.", "levels_above_valence_band": {"(0/−1)": {"VASP_eV": 0.55, "dft_eV": 0.55, "difference_as_percent_of_the_gap": -0.2}}, "formation_energy_from_the_elements_in_mid_gap": {"VASP_eV": 0.53, "dft_eV": 0.52, "difference_as_percent": -1.3}, "search_by_charge": {"0": "It found no state more than 0.05 eV lower.", "−1": "It found no state more than 0.05 eV lower."}}, "g0w0": {"method": "Our DFT code ran G₀W₀ from r²SCAN, without spin–orbit coupling, on the host's own cell, with a k-mesh of 4×4×4, and on the defect's closed shells, with the supercell's 48 sites and one k-point. A closed shell's quasiparticle gives the level with the atoms held, and our own code corrects that for the cell's size, taking its charge as a point. VASP's energy of the relaxation that follows is added where an electron leaves, and subtracted where one arrives. A level that takes several electrons at once is the mean of its steps. These levels weren't converged in the cell's size or checked against measurements, and a d or f level can depend strongly on the functional from which G₀W₀ starts.", "host's_gap_eV": 1.66, "levels": {"(0/−1)": {"r²SCAN+rVV10's_level_as_percent_of_HSE06's_gap": 39, "G₀W₀'s_level_above_its_valence_band_eV": 0.54, "as_percent_of_its_gap": 32, "steps": [{"from_charge": -1, "to_charge": 0, "G₀W₀'s_level_with_the_atoms_held_eV": 0.21, "r²SCAN+rVV10's_relaxation_energy_eV": 0.28, "change_in_a_larger_supercell_eV": 0.04}]}}}}, "HSE06": {"method": {"name": "HSE06 supercell at one k-point, with the atoms relaxed from where r²SCAN+rVV10 left them after a search in PBEsol, and corrected for its size, with r²SCAN+rVV10's changes of energy in a larger supercell of 96 atoms at four k-points", "program": "Our DFT code, after the semilocal runs in VASP 6.6.1, with our own scripts for the search, the relaxations and the size correction", "known_error": "As it's run here, 22 levels of single acceptors were 0.12 eV from measured ones on average, or 29% of their mean depth. It gave no value for 2 more, which may be the harder ones. The tests of the method as it's run here weren't blind: the calculation, and our rules for which values count, were refined after results on those cases had been seen, though nothing was fitted to them."}, "values": {"host_band_gap_eV": 1.42, "stable_charges": [0, -1], "transition_levels": [{"charges": "0/-1", "above_valence_band_eV": 0.42, "below_conduction_band_eV": 1.01}]}}, "DD-RSH-CAM": {"method": {"name": "DD-RSH-CAM supercell at one k-point, with the atoms relaxed from where r²SCAN+rVV10 left them after a search in PBEsol, and corrected for its size, with r²SCAN+rVV10's changes of energy in a larger supercell of 96 atoms at four k-points", "program": "Our DFT code, after the semilocal runs in VASP 6.6.1, with our own scripts for the search, the relaxations and the size correction", "known_error": "As it's run here, 20 levels of single acceptors were 0.53 eV from measured ones on average, or 122% of their mean depth, and mostly too deep. We count that as a miss. It gave no value for 4 more, which may be the harder ones. The tests of the method as it's run here weren't blind: the calculation, and our rules for which values count, were refined after results on those cases had been seen, though nothing was fitted to them."}, "values": {"host_band_gap_eV": 1.47, "stable_charges": [0, -1], "transition_levels": [{"charges": "0/-1", "above_valence_band_eV": 0.48, "below_conduction_band_eV": 0.99}]}}}, "formation_energy_from_the_elements_in_mid_gap": {"about": "The guest comes from its element at 0 K, and any atom that it replaces returns to its own, so no compound limits their chemical potentials. The Fermi level is in the middle of HSE06's gap, and each method has its own lowest charge there. The elements have r²SCAN's structures and magnetic orders in each method, but for weak moments and moves worth under 0.05 eV, and any change that r²SCAN found in a larger supercell is added in each. Unless it's noted otherwise, the r²SCAN and rev-vdW-DF2 values are VASP's, shifted by our DFT code's difference from it on single points in r²SCAN. The HSE06 value comes from the same code and supercells as its levels, with no dispersion forces. The rev-vdW-DF2 value comes from single points in VASP on r²SCAN's structures and spins, at each charge within 0.5 eV of the lowest in r²SCAN. HSE06's and rev-vdW-DF2's formation energies haven't been checked against measurements.", "r²SCAN+rVV10": {"program": "VASP, shifted towards our DFT code", "charge": -1, "energy_eV": 0.52}, "HSE06": {"program": "our DFT code", "charge": -1, "energy_eV": 0.69, "by_charge_with_fermi_level_at_valence_band_top_eV": {"0": 0.99, "−1": 1.41}}, "rev-vdW-DF2": {"program": "VASP, shifted towards our DFT code", "charge": -1, "energy_eV": 0.65}, "agreement": {"on_the_sign": "they agree", "spread_eV": 0.17, "spread_as_percent_of_the_mean_size": 27}}, "explaining_quantities": {"about": "These are for the first supercell, and the charges that came out stable, except those whose energy is only an estimate. Each functional relaxes from the last one's structure, and stops once it's predicted to gain under 8 meV more (16 in r²SCAN, after its first step), so distances may be a few hundredths of an Å off its own minimum, or still the last one's. One k-point can split bonds that should be equal, by as much as 6% for a soft centre in a narrow gap, and so a splitting of that size doesn't show a real distortion. A guest's move off its site may be false too. Orbitals are Kohn–Sham ones at the supercell's one k-point, which misses the band edges, and count from that functional's own valence-band top with no correction for the cell's charge, so they aren't transition levels. The nearest atoms needn't all be bonded.", "host_band_edges_on_r²SCAN+rVV10's_structure_with_the_mean_potentials_aligned": {"r²SCAN+rVV10": {"valence_band_top_eV": 0.0, "conduction_band_bottom_eV": 1.13}, "HSE06": {"valence_band_top_eV": -0.26, "conduction_band_bottom_eV": 1.17}}, "host_static_permittivity_in_r²SCAN_principal_values": [11.3, 11.3, 11.3], "r²SCAN+rVV10": {"moments_and_shares": "within VASP's atomic spheres", "nearest_atoms_of_the_replaced_atom_Å": {"As": [2.51], "Sb": [2.65, 2.65, 2.65]}, "by_charge": {"0": {"nearest_atoms_Å": {"As": [2.86], "Sb": [3.06, 3.18, 3.19]}, "guest_off_its_site_Å": 0.87, "largest_move_of_a_host_atom_Å": 0.86, "the_cell's_moment_μB": 1, "moment_on_the_guest_μB": 0.03, "highest_filled_orbital": {"eV": -0.14, "percent_on_the_guest": 4}, "lowest_empty_orbital": {"eV": 0.33, "percent_on_the_guest": 7}}, "-1": {"nearest_atoms_Å": {"As": [2.94], "Sb": [3.07, 3.11, 3.13]}, "guest_off_its_site_Å": 0.7, "largest_move_of_a_host_atom_Å": 1.12, "the_cell's_moment_μB": 0, "highest_filled_orbital": {"eV": -0.07, "percent_on_the_guest": 6}, "lowest_empty_orbital": {"eV": 1.63, "percent_on_the_guest": 7}}}}, "HSE06": {"moments_and_shares": "Hirshfeld's and Voronoi's, in our DFT code", "nearest_atoms_of_the_replaced_atom_Å": {"As": [2.51], "Sb": [2.65, 2.65, 2.65]}, "by_charge": {"0": {"nearest_atoms_Å": {"As": [2.87], "Sb": [3.09, 3.16, 3.16]}, "guest_off_its_site_Å": 0.82, "largest_move_of_a_host_atom_Å": 0.91, "the_cell's_moment_μB": 1, "moment_on_the_guest_μB": 0.07, "highest_filled_orbital": {"eV": -0.18, "percent_on_the_guest": 4}, "lowest_empty_orbital": {"eV": 0.61, "percent_on_the_guest": 6}}, "-1": {"nearest_atoms_Å": {"As": [2.91], "Sb": [3.07, 3.09, 3.1]}, "guest_off_its_site_Å": 0.67, "largest_move_of_a_host_atom_Å": 1.06, "the_cell's_moment_μB": 0, "highest_filled_orbital": {"eV": -0.11, "percent_on_the_guest": 5}, "lowest_empty_orbital": {"eV": 1.97, "percent_on_the_guest": 4}}}}, "DD-RSH-CAM": {"moments_and_shares": "Hirshfeld's and Voronoi's, in our DFT code", "nearest_atoms_of_the_replaced_atom_Å": {"As": [2.51], "Sb": [2.65, 2.65, 2.65]}, "by_charge": {"0": {"nearest_atoms_Å": {"As": [2.87], "Sb": [3.1, 3.15, 3.16]}, "guest_off_its_site_Å": 0.83, "largest_move_of_a_host_atom_Å": 0.89, "the_cell's_moment_μB": 1, "moment_on_the_guest_μB": 0.07, "highest_filled_orbital": {"eV": -0.16, "percent_on_the_guest": 4}, "lowest_empty_orbital": {"eV": 0.7, "percent_on_the_guest": 6}}, "-1": {"nearest_atoms_Å": {"As": [2.91], "Sb": [3.07, 3.09, 3.1]}, "guest_off_its_site_Å": 0.69, "largest_move_of_a_host_atom_Å": 1.07, "the_cell's_moment_μB": 0, "highest_filled_orbital": {"eV": -0.11, "percent_on_the_guest": 5}, "lowest_empty_orbital": {"eV": 2.01, "percent_on_the_guest": 4}}}}}, "structure": {"host": {"relaxed_in": "r²SCAN+rVV10", "relaxed_by": "our DFT code", "cell": {"a": 6.035}, "sites": [["Al", "4e", 0.2401, 0.2401, 0.2401], ["Sb", "3c", 0, 0.5, 0.5], ["As", "1a", 0, 0, 0]], "starting_structure": "an ordered model of a disordered alloy, made by putting other elements into a structure from the Materials Project or the Crystallography Open Database and relaxing it with the learned potential PET-OMat"}, "defect_in_r²SCAN+rVV10": {"supercell_vectors_Å": [[-6.035, -6.035, 6.035], [-6.035, 6.035, 6.035], [-6.035, 0.0, -12.07]], "the_16_nearest_atoms_from_the_guest_by_charge_Å": {"0": [["As", -1.92, -0.87, -1.93], ["Sb", 2.03, -0.98, 2.07], ["Sb", 1.48, 2.44, -1.4], ["Sb", -1.4, 2.44, 1.5], ["Al", -0.13, -2.08, -3.09], ["Al", -3.1, -2.07, -0.15], ["Al", 3.18, -2.06, -0.09], ["Al", -0.14, -2.05, 3.18], ["Sb", 1.45, -3.52, -1.49], ["Sb", -1.52, -3.52, 1.45], ["Al", 3.07, 1.0, -2.91], ["Al", -2.98, 1.0, 3.02], ["Al", -3.07, 0.93, -3.07], ["Al", 3.24, 0.98, 3.27], ["Sb", 1.58, -0.57, -4.46], ["As", -1.59, -0.51, 4.5]], "-1": [["As", -1.79, -1.58, -1.72], ["Sb", 2.01, -0.96, 2.11], ["Sb", 1.95, 2.19, -1.03], ["Sb", -1.07, 2.17, 1.99], ["Al", 0.27, -2.54, -2.67], ["Al", -2.73, -2.54, 0.34], ["Al", -2.71, 0.51, -2.65], ["Al", 3.45, -2.37, 0.44], ["Al", 0.34, -2.38, 3.52], ["Al", 3.45, 0.6, -2.48], ["Al", -2.58, 0.61, 3.46], ["Al", 0.38, 3.67, -2.51], ["Sb", 1.86, -3.93, -1.06], ["Al", -2.56, 3.66, 0.44], ["Sb", -1.12, -3.94, 1.92], ["Sb", 1.87, -0.92, -4.03]]}}}, "notes": {"on all the methods": ["Charges from +3 to −1 were calculated, in a supercell of 48 atoms whose images lie 10.5 Å apart. There, at one mean-value k-point, away from Γ, VASP relaxed 85 defect structures with PBEsol, and then, with r²SCAN+rVV10, the best at each charge that the defect held. A relaxation stops, often at its first step in the second functional, once it is predicted to gain under 4 meV more in the first or 8 meV in the second (16 after its first step), and that gain is counted. One that runs out of steps may have up to 50 meV left. The size correction (after Kumagai and Oba) uses a static permittivity of 11.3. Of the structures in PBEsol, 48 began from random distortions, at charges of +2, +1, 0 and −1. Where PBEsol left other forms near the best there, the lowest few were relaxed in r²SCAN+rVV10 too. Last, seven in PBEsol began from the best structure of a nearby charge. That stage, with its finds carried to nearby charges, lowered the first supercell's own state by 0.08 eV at +1. Since the first supercell's size can decide between close structures, two more of them, at a charge of −1, were relaxed in r²SCAN+rVV10 in a larger one too. No clearly lower state came of that.", "Only the nearest neighbours are listed, so longer bonds may be left out.", "Every value leaves out spin–orbit coupling, which in r²SCAN+rVV10 narrows the host's gap by 0.18 eV (16%).", "The host was relaxed with its symmetry kept. On a coarser k-mesh that both codes took, VASP's gap with the supercell's PAW files differs from our DFT code's in HSE06 by +0.018 eV (+1.3%), and in DD-RSH-CAM by +0.088 eV (+6.0%). The conduction-band bottom is set by our DFT code's gap, so depths below it from VASP's cells would change by as much against VASP's own.", "DD-RSH-CAM's share of exact exchange comes from the electronic permittivity in r²SCAN, and wasn't made self-consistent. Fitted to the screening in the random-phase approximation on r²SCAN's bands, its inverse range is 1.16 Å⁻¹.", "The search can still miss a lower structure. In 91 settled defects of a random sample, twelve further random starting structures at each charge that they held lowered the least energy at some Fermi level by over 0.1 eV in 11, in r²SCAN's first supercell. The median of those falls was 0.4 eV (17% of the gap), and the largest 1.9 eV. Counting unstable charges too, 27 of 424 states fell by over 0.1 eV. This record's values include no such further random structures.", "At a charge of +1, the stage with random starts replaced the search's earlier state, for a gain of under 0.5 eV. That earlier state didn't go on to any larger supercell or hybrid, where it could be the lower. ", "To scale any error here, 0.1 eV is 7% of this crystal's gap in HSE06. The tests and other runs of ours that the methods' notes cite mostly used earlier builds of the programs."], "on r²SCAN+rVV10": ["Aligned by the mean electrostatic potential, HSE06's valence-band top lies 0.26 eV below r²SCAN+rVV10's, and its conduction-band bottom 0.04 eV above r²SCAN+rVV10's, whose gap is 1.13 eV with the supercell's settings. Unless it is said below, a deep level stays put while those edges move, so its depth changes by that edge's shift.", "With r²SCAN+rVV10, VASP also relaxed the states that are stable or nearly so in a larger supercell, of 96 atoms whose images lie 14.8 Å apart, and corrected them likewise. That changed their energies by +0.01 eV at 0, −0.08 eV at 0 with the hole trapped and +0.05 eV at −1. In that cell they and the perfect crystal were last relaxed with four k-points in place of one, which by itself changed their energies by up to 0.14 eV, except that a state with a trapped or a widely spread carrier kept one, and takes that change from a state without it. One more state was run in that cell, but at a charge of +1, a carrier that was held in the first cell didn't stay localised there by our test, which can be too strict, so its energy is less sure. The results include those changes, while the structures and the relaxation that follows a capture are the first cell's. Any other charge takes the change of the nearest one that was repeated without a trapped carrier. Counting from the valence-band top, the first cell alone gave (0/−1) at 0.51 eV.", "No positive state was found to be stable in the gap (though the crossing (+1/0) lies only 0.04 eV inside the valence band).", "At a charge of −1, it has 1 As at 2.94 Å and 3 Sb at 3.07 to 3.13 Å, where Al had 1 As at 2.51 Å and 3 Sb at 2.65 Å, and lies 0.7 Å off the site, and one As atom has moved 1.1 Å away from the defect's site. At a charge of 0, with one unpaired electron and 49% of the atoms' spin on one Sb, it has 1 As at 2.86 Å and 3 Sb at 3.06 to 3.19 Å, where Al had 1 As at 2.51 Å and 3 Sb at 2.65 Å, and lies 0.9 Å off the site, and one Sb atom has moved 0.9 Å away from the defect's site.", "At a charge of +3 it or the atoms near it can rearrange, but the best such structure that was found misses being stable by 0.57 eV where it comes nearest: it has 1 As at 2.97 Å, 3 Sb at 3.25 to 3.32 Å and 2 Al at 3.53 to 3.59 Å, where Al had 1 As at 2.51 Å and 3 Sb at 2.65 Å, and lies 1.1 Å off the site, and 2 Sb atoms have moved 1.0 Å away from the defect's site, and two Sb have formed a bond of 3.04 Å.", "These energies put the crystal 26 meV per atom above its competing phases of other formulas, which is within the functional's error, so it is taken as level with them, which narrows the chemical potentials' range or fixes them.", "At a charge of 0 the defect can capture an electron from the conduction-band bottom, which frees 0.87 eV. The atoms then move, by 10.9 amu^½ Å in mass-weighted distance, and give 0.19 eV to phonons, so the emission peaks at 0.67 eV. By the forces that set off that motion, the phonons' mean energy is 20 meV. That makes the band 0.15 eV wide at half its height in the cold, and 0.24 eV at 300 K. The two states' parabolas cross 0.58 eV up, which is the classical barrier to capture without light. Any error in HSE06's gap passes into these energies. Stiff modes rule the phonons' mean energy, and far softer ones the atoms' motion, so that Huang–Rhys factor can't be trusted. In our tests of an earlier version of this method in GaN, emission peaks were 0.15 to 0.9 eV too low, or 4 to 26% of its gap.", "These numbers aren't settled, and are only for information. With the Fermi level at the valence-band top, the formation energy came out at 3.13 eV at a charge of +3.", "The supercell's shape and volume were held, and the strain around this Sr reaches its images, so the formation energies may be too high or too low.", "At a charge of +2, where it isn't stable, the last carriers may be the band's own, which only so small a cell holds near the defect.", "The chemical potentials rest on energies at 0 K in r²SCAN+rVV10, by our DFT code, of the elements, the host and any competing phases, each relaxed within its symmetry and searched for lower magnetic states in small cells. Those phases were picked from lists of known and predicted crystals by earlier calculations and learned potentials' estimates, so one may have been missed. Unmeasured cells that seem to be only the host with a little of the guest weren't counted."], "on HSE06": ["Our DFT code then relaxed the perfect cell and seven of the defect's structures in HSE06, on the same lattice but without dispersion forces. The perfect cell's atoms moved by up to 0.01 Å, which gained 0.00 eV, and the defect's structures were given the same moves beforehand. The valence-band top and the gap of 1.42 eV are HSE06's by our DFT code for the crystal's own cell, whose atoms were relaxed likewise, but on a k-mesh and with its symmetry kept. That hardly changed the gap.", "At each structure's end our DFT code searched for a lower electronic state, with the net spin free. The atoms were held in that search, so it can miss a state that is lower only once they have moved. For the states that count it found none more than 0.03 eV lower.", "With r²SCAN+rVV10, VASP also relaxed the states that are stable or nearly so in a larger supercell, of 96 atoms whose images lie 14.8 Å apart, and corrected them likewise. That changed their energies by +0.01 eV at 0 and +0.05 eV at −1. In that cell they and the perfect crystal were last relaxed with four k-points in place of one, which by itself changed their energies by up to 0.14 eV, except that a state with a trapped or a widely spread carrier kept one, and takes that change from a state without it. One more state was run in that cell, but at a charge of +1, a carrier that was held in the first cell didn't stay localised there by our test, which can be too strict, so its energy is less sure. HSE06 wasn't run in that cell, and its energies at those charges are given the same changes. Any other charge takes the change of the nearest one that was repeated without a trapped carrier. Where its own hole is spread and not trapped, that state takes the change of the one without it.", "No positive state was found to be stable in the gap (though the crossing (+1/0) lies only 0.16 eV inside the valence band).", "Counting from the valence-band top, the study from r²SCAN+rVV10's energies, in the same gap, has (0/−1) at 0.55 eV.", "At a charge of −1, it has 1 As at 2.91 Å and 3 Sb at 3.07 to 3.10 Å, where Al had 1 As at 2.52 Å and 3 Sb at 2.65 Å, and lies 0.7 Å off the site, and one As atom has moved 1.1 Å away from the defect's site. At a charge of 0, with one unpaired electron and 46% of the atoms' spin on one Sb, it has 1 As at 2.87 Å and 3 Sb at 3.09 to 3.16 Å, where Al had 1 As at 2.52 Å and 3 Sb at 2.65 Å, and lies 0.8 Å off the site, and one Sb atom has moved 0.9 Å away from the defect's site.", "At a charge of +3 it can rearrange, but the best such structure that was found misses being stable by 0.76 eV where it comes nearest: it has 1 As at 2.95 Å, 3 Sb at 3.27 to 3.32 Å and 1 Al at 3.60 Å, where Al had 1 As at 2.52 Å and 3 Sb at 2.65 Å, and lies 1.0 Å off the site, and 2 Sb atoms have moved 1.0 Å away from the defect's site, and two Sb have formed a bond of 2.99 Å.", "The defect's own relaxation in HSE06 gained 0.04 eV at +3, 0.01 eV at +2, 0.01 eV at +1, 0.15 eV at 0 and 0.02 eV at −1.", "The atoms then move, by 11.1 amu^½ Å in mass-weighted distance, and give 0.22 eV to phonons, so the emission peaks at 0.79 eV. By the forces that set off that motion, the phonons' mean energy is 21 meV. That makes the band 0.16 eV wide at half its height in the cold, and 0.26 eV at 300 K. The two states' parabolas cross 0.73 eV up, which is the classical barrier to capture without light. Any error in HSE06's gap passes into these energies. Stiff modes rule the phonons' mean energy, and far softer ones the atoms' motion, so that Huang–Rhys factor can't be trusted. This hybrid's light, as it's calculated here, wasn't checked against measurement.", "The search can miss holes that are trapped on separate anions, and the hybrid was given a further start for them only where its notes say so, on one choice of atoms. So a state with several holes may lie lower than any here, by some tenths of an eV or more, which would move or add levels on the valence band's side."], "on DD-RSH-CAM": ["Our DFT code then relaxed the perfect cell and seven of the defect's structures in DD-RSH-CAM, on the same lattice but without dispersion forces. The perfect cell's atoms hardly moved. The valence-band top and the gap of 1.47 eV are DD-RSH-CAM's by our DFT code for the crystal's own cell, whose atoms were relaxed likewise, but on a k-mesh and with its symmetry kept. That hardly changed the gap. DD-RSH-CAM's share of exact exchange falls from 100% at short range to 10% at long range, which is the inverse of the crystal's electronic permittivity, and is half way between at 0.4 Å.", "At each structure's end our DFT code searched for a lower electronic state, with the net spin free. The atoms were held in that search, so it can miss a state that is lower only once they have moved. For the states that count it found none more than 0.03 eV lower.", "With r²SCAN+rVV10, VASP also relaxed the states that are stable or nearly so in a larger supercell, of 96 atoms whose images lie 14.8 Å apart, and corrected them likewise. That changed their energies by +0.01 eV at 0 and +0.05 eV at −1. In that cell they and the perfect crystal were last relaxed with four k-points in place of one, which by itself changed their energies by up to 0.14 eV, except that a state with a trapped or a widely spread carrier kept one, and takes that change from a state without it. One more state was run in that cell, but at a charge of +1, a carrier that was held in the first cell didn't stay localised there by our test, which can be too strict, so its energy is less sure. DD-RSH-CAM wasn't run in that cell, and its energies at those charges are given the same changes. Any other charge takes the change of the nearest one that was repeated without a trapped carrier. Where its own hole is spread and not trapped, that state takes the change of the one without it.", "As the Fermi level rises through the gap, the defect's charge goes from 0 to −1. (0/−1) lies 0.48 eV above the valence-band top and 0.99 eV below the conduction-band bottom. No positive state was found to be stable in the gap (though the crossing (+1/0) lies only 0.11 eV inside the valence band).", "Counting from the valence-band top, the study from r²SCAN+rVV10's energies, in HSE06's gap of 1.4 eV, has (0/−1) at 0.55 eV. That puts (0/−1) 0.87 eV below HSE06's conduction-band bottom.", "At a charge of −1, it has 1 As at 2.91 Å and 3 Sb at 3.07 to 3.10 Å, where Al had 1 As at 2.51 Å and 3 Sb at 2.65 Å, and lies 0.7 Å off the site, and one As atom has moved 1.1 Å away from the defect's site. At a charge of 0, with one unpaired electron and 44% of the atoms' spin on one Sb, it has 1 As at 2.87 Å and 3 Sb at 3.10 to 3.16 Å, where Al had 1 As at 2.51 Å and 3 Sb at 2.65 Å, and lies 0.8 Å off the site, and one Sb atom has moved 0.9 Å away from the defect's site.", "At a charge of +3 it can rearrange, but the best such structure that was found misses being stable by 0.61 eV where it comes nearest: it has 1 As at 2.95 Å, 3 Sb at 3.27 to 3.31 Å and 1 Al at 3.55 Å, where Al had 1 As at 2.51 Å and 3 Sb at 2.65 Å, and lies 1.0 Å off the site, and 2 Sb atoms have moved 1.0 Å away from the defect's site, and two Sb have formed a bond of 3.02 Å.", "The defect's own relaxation in DD-RSH-CAM gained 0.02 eV at +3, 0.01 eV at +2, 0.00 eV at +1, 0.01 eV at 0 and 0.01 eV at −1.", "At a charge of 0 the defect can capture an electron from the conduction-band bottom, which frees 0.99 eV. The atoms then move, by 10.9 amu^½ Å in mass-weighted distance, and give 0.20 eV to phonons, so the emission peaks at 0.79 eV. By the forces that set off that motion, the phonons' mean energy is 20 meV. That makes the band 0.15 eV wide at half its height in the cold, and 0.24 eV at 300 K. The two states' parabolas cross 0.80 eV up, which is the classical barrier to capture without light. Any error in DD-RSH-CAM's gap passes into these energies. Stiff modes rule the phonons' mean energy, and far softer ones the atoms' motion, so that Huang–Rhys factor can't be trusted. This hybrid's light, as it's calculated here, wasn't checked against measurement.", "The search can miss holes that are trapped on separate anions, and the hybrid was given a further start for them only where its notes say so, on one choice of atoms. So a state with several holes may lie lower than any here, by some tenths of an eV or more, which would move or add levels on the valence band's side."]}, "run_times": ["HSE06 single point, with a search for lower states, in our DFT code, 2 runs (48 atoms): 67 to 87 s each on 8 vCPUs (AMD EPYC).", "HSE06 relaxation, with a search for lower states, in our DFT code (48 atoms): 15 s on one H200.", "HSE06 band edges of the host in our DFT code (8 atoms): 7 s on 16 vCPUs (AMD EPYC).", "HSE06 relaxation of the host's own cell in our DFT code (8 atoms): 12 s on 8 vCPUs (Intel Xeon).", "HSE06 band edges of the host in our DFT code (8 atoms): 7 s on 8 vCPUs (AMD EPYC).", "HSE06 relaxation, with a search for lower states, in our DFT code, 8 runs (48 atoms): 198 to 523 s each on 8 vCPUs (Intel Xeon).", "DD-RSH-CAM single point, with a search for lower states, in our DFT code, 2 runs (48 atoms): 103 to 124 s each on 8 vCPUs (AMD EPYC, Intel Xeon).", "DD-RSH-CAM relaxation, with a search for lower states, in our DFT code, 8 runs (48 atoms): 78 to 745 s each on 8 vCPUs (AMD EPYC, Intel Xeon).", "DD-RSH-CAM band edges of the host in our DFT code (8 atoms): 8 s on 16 vCPUs (AMD EPYC).", "DD-RSH-CAM relaxation of the host's own cell in our DFT code (8 atoms): 22 s on 8 vCPUs (Intel Xeon).", "DD-RSH-CAM band edges of the host in our DFT code (8 atoms): 44 s on 8 vCPUs (Intel Xeon).", "HSE06 single point of a reference in our DFT code, 2 runs (1 atoms): 11 to 14 s each on 8 vCPUs (AMD EPYC, Intel Xeon).", "r²SCAN+rVV10 single point, with a search for lower states, in our DFT code, 3 runs (48 atoms): 94 to 145 s each on 8 vCPUs (Intel Xeon).", "r²SCAN+rVV10 single point of a reference in our DFT code, 2 runs (1 atoms): 4 to 6 s each on 8 vCPUs (AMD EPYC, Intel Xeon).", "G₀W₀ of the host in our DFT code (8 atoms): 25 s on 16 vCPUs (Intel Xeon).", "G₀W₀ of a doped supercell in our DFT code (48 atoms): 67 s on 16 vCPUs (AMD EPYC)."]}